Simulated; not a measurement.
{"formula": "Ca2Pd3PtGa4", "space_group": "P-4m2", "property": "orbital make-up of the electronic states", "method": {"name": "r²SCAN, with Löwdin's projections of the states", "program": "our DFT code", "known_error": "In our tests on 61 crystals, our DFT code and VASP agreed within 0.05 eV on a centre and 1 point on a share nine times in ten, but another choice of orbitals often changes a share by 10 to 60% of itself, and typically moves a centre by 0.1 eV, or by 0.3 for an early metal's d and 0.7 for a metal's p."}, "notes": ["Our DFT code projects the states on free atoms' orbitals, made orthogonal by Löwdin's method, and our own script averages over energy, so counts and shares are approximate.", "A shell's centre is the mean energy of the middle 80% of its filled states, over all its element's atoms, and its marks are the means around their 10% and 90% points. Its count includes its share of the bonds, so a formally empty shell has one too.", "Energies are from the Fermi level, and states are counted down to −12 eV, or −17 for Ga 4s and Ga 4p. A shell may have gaps between its marks, so its centre is a mean and needn't be a level. Weight in a distant band can pull a mark far out, and the centre too.", "Densities of states are of both spins, and are converged to about 5%, except beside narrow peaks and in dips. Those at the Fermi level are averaged over about 0.1 eV, so beside a steep edge they take in its tail.", "The rest of the states lies in shells that aren't named, such as most elements' outer s, or in no orbital, as between the atoms. Most metals' empty p shells aren't projected on, so their neighbours' counts and shares take in part of that weight.", "The empty d shell of Ca is projected on for the shares, and not for the counts.", "The d shell of Ca is wide enough to take in part of the neighbours' states, so its weight at the Fermi level can be too high.", "These states are calculated without spin–orbit coupling, which would split Pt 5d."], "structure": {"cell": {"a": 4.157, "c": 10.782}, "sites": [["Ca", "2g", 0, 0.5, 0.2503], ["Pd", "1a", 0, 0, 0], ["Pd", "2g", 0, 0.5, 0.6367], ["Pt", "1b", 0.5, 0.5, 0], ["Ga", "1c", 0.5, 0.5, 0.5], ["Ga", "1d", 0, 0, 0.5], ["Ga", "2g", 0, 0.5, 0.8684]], "relaxed_in": "r²SCAN", "starting_structure": "a calculated one from the Alexandria database"}, "values": {"filled_shells": {"Pd 4d": {"electrons_per_atom": 9.3, "centre_eV": -3.58, "lower_mark_eV": -5.0, "upper_mark_eV": -2.3}, "Pt 5d": {"electrons_per_atom": 9.0, "centre_eV": -3.68, "lower_mark_eV": -5.4, "upper_mark_eV": -2.2}, "Ga 4s": {"electrons_per_atom": 1.3, "centre_eV": -6.61, "lower_mark_eV": -8.9, "upper_mark_eV": -1.5}, "Ga 4p": {"electrons_per_atom": 2.3, "centre_eV": -3.1, "lower_mark_eV": -6.4, "upper_mark_eV": -0.4}}, "states_at_the_fermi_level_per_eV_per_atom": 0.5, "mean_states_per_eV_per_atom_in_ranges_from_the_fermi_level": {"−1.5 to 0 eV": 0.35, "−0.3 to 0 eV": 0.44, "0 to 0.3 eV": 0.5, "0 to 1.5 eV": 0.44}, "shares_at_the_fermi_level_percent": {"Ga 4p": 47, "Ca 3d": 17, "Pd 4d": 16, "Ga 4s": 6, "Pt 5d": 6, "the rest": 9}, "states_at_the_fermi_level_per_eV_per_atom_of_its_element": {"Ca 3d": 0.42, "Pd 4d": 0.28, "Pt 5d": 0.28, "Ga 4s": 0.071, "Ga 4p": 0.59}}, "ground_state": {"method": "r²SCAN", "program": "our DFT code", "energy_above_hull_meV_per_atom": 29, "magnetic_order": "none"}, "notes_on_the_results": {"notes": ["Within 1.5 eV of the Fermi level the density of states, per eV and atom and averaged over about 0.1 eV, is highest (0.51) at +0.25 eV. Within 1.5 eV of the Fermi level it is lowest (0.29) at −0.95 eV."]}, "run_times": {"this_property": ["Our DFT code, r²SCAN single point with density of states, 2 runs (10 atoms, 324 k-points, 1,536-point k-mesh for the density of states): 28 to 34 s each on 16 vCPUs (AMD EPYC).", "Of these, the runs added for the analysis of the shells (methods run: r²SCAN) used 9.1 vCPU-minutes.", "Of these, the runs added for the analysis of the Fermi level (methods run: r²SCAN) used 7.5 vCPU-minutes.", "A calculation may also rest on runs that weren't added for it."]}}